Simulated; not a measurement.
{"formula": "Sr4BiSbBr2", "space_group": "P2/m", "property": "relaxed structure and formation energy", "method": {"name": "r²SCAN+rVV10", "program": "dft"}, "notes": ["A learned potential took the relaxation's first steps, and DFT finished it. No distortion of lower symmetry was looked for, except any that an order of spins or orbitals brings, so the crystal may be unstable against one.", "The values with spin–orbit coupling rest on a further run, with no atom moved. All the others leave it out.", "The hull is built from a list of measured and predicted phases of these elements, in the same method. Most of those were relaxed by a learned potential and then loosely by DFT, which in a few left the potential's cell as it was.", "Without spin–orbit coupling, which lowers free atoms of Tl, Pb, Bi and Po, the cohesive energy is too high.", "A label such as Sr1 counts that element's sites, in the structure's order.", "Our list of phases has no other structure of this formula, so none was compared.", "Its two gaps alone don't show whether spin–orbit coupling has inverted the bands.", "Without spin–orbit coupling, the gap in r²SCAN+rVV10 of a compound of Pb, Bi or Po can be far wider than the real one, as it is in PbTe and Bi₂Te₃.", "With spin–orbit coupling a gap in r²SCAN+rVV10 is usually too narrow, unless the bands are inverted, so it needn't be nearer the real one than the gap without."], "values": {"formation_energy_eV_per_atom": -1.645, "energy_above_hull_meV_per_atom": 59, "cohesive_energy_eV_per_atom": 3.65, "band_gap_eV": 1.1, "gap_is_direct": true, "least_direct_gap_eV": 1.1, "density_g_per_cm3": 4.78, "volume_Å3_per_atom": 36.53, "magnetic_order": "none", "formation_energy_with_spin_orbit_eV_per_atom": -1.638, "band_gap_with_spin_orbit_eV": 0.74, "least_direct_gap_with_spin_orbit_eV": 0.74, "dimensions_of_bonding": 3, "is_polar": false, "nearest_neighbours_Å": {"Sr–Sb": 3.23, "Sr–Bi": 3.26, "Sr–Br": 3.39}, "neighbours": {"Sr1": "2 Sb at 3.24 Å, 1 Bi at 3.26 Å and 3 Br (1 at 3.39 and 2 at 3.41 Å)", "Sr2": "1 Sb at 3.23 Å, 2 Bi at 3.26 Å and 3 Br (2 at 3.39 and 1 at 3.41 Å)", "Bi": "6 Sr at 3.26 Å [octahedron, angles 84 to 96°]", "Sb": "6 Sr (2 at 3.23 and 4 at 3.24 Å) [octahedron, angles 84 to 96°]", "Br1": "6 Sr at 3.41 Å [BrSr₆ octahedron]", "Br2": "6 Sr at 3.39 Å [BrSr₆ octahedron]"}, "lowest_mixture_of_other_formulas": [{"formula": "Sr5Bi3Br", "space_group": "P6_3/mcm", "share_of_atoms": 0.375, "formation_energy_eV_per_atom": -1.409, "structure_is_by_analogy": true}, {"formula": "Sr5Sb3Br", "space_group": "P6_3/mcm", "share_of_atoms": 0.375, "formation_energy_eV_per_atom": -1.519, "structure_is_by_analogy": true}, {"formula": "SrBr2", "space_group": "P4/n", "share_of_atoms": 0.25, "formation_energy_eV_per_atom": -2.424, "structure_is_from": "the Materials Project"}], "energy_above_that_mixture_meV_per_atom": 59}, "structure": {"cell": {"a": 7.806, "b": 4.809, "c": 8.331, "beta": 110.84}, "sites": [["Sr", "2m", 0.2309, 0, 0.7414], ["Sr", "2n", 0.2318, 0.5, 0.2463], ["Bi", "1a", 0, 0, 0], ["Sb", "1f", 0, 0.5, 0.5], ["Br", "1e", 0.5, 0.5, 0], ["Br", "1g", 0.5, 0, 0.5]], "relaxed_in": "r²SCAN+rVV10", "before_relaxation": {"source": "a calculated one from the Alexandria database", "space_group": "P2/m", "cell": {"a": 8.027, "b": 4.834, "c": 8.409, "beta": 110.49}, "sites": [["Sr", "2m", 0.2263, 0, 0.7399], ["Sr", "2n", 0.2275, 0.5, 0.2466], ["Bi", "1a", 0, 0, 0], ["Sb", "1f", 0, 0.5, 0.5], ["Br", "1e", 0.5, 0.5, 0], ["Br", "1g", 0.5, 0, 0.5]]}}, "notes_on_the_results": {"notes": ["Through its 3 Br, each Sr shares edges with 3 Sr, and corners with 9 Sr (Sr–Br–Sr 90 to 180°). That count leaves out Bi and Sb.", "The formation energy is relative to fcc Sr (ferromagnetic in r²SCAN+rVV10, unlike the real metal; the moments lower that metal by about 8 meV per Sr atom), rhombohedral Bi, rhombohedral Sb and solid Br₂.", "No moments survive from a start with parallel spins.", "The band gap is direct, at Γ."], "on_the_method": {"known_error": "On compounds with a large volume per atom in our tests, it missed measured formation enthalpies by 0.06 eV per atom and volumes by 1.7% on average. Its competing phases and elements may have used any of our builds. Put on one zero, their energies agreed within 0.13 meV per atom in nine of ten, but about one magnetic run in fifty ended in another state."}}, "run_times": {"relaxation_and_ground_state": ["The learned potential PET-MAD, first guess at the structure, which DFT may not use (8 atoms): 8 s on 4 vCPUs (AMD EPYC).", "r²SCAN+rVV10 single point, 2 runs (8 atoms): 5 s (24 k-points) and 15 s (32 k-points, spin-polarised) on 4 vCPUs (Intel Xeon).", "r²SCAN+rVV10 relaxation (8 atoms, 32 k-points, 6 steps): 13 s on 4 vCPUs (AMD EPYC).", "r²SCAN+rVV10 relaxation (8 atoms, 140 k-points, 2 steps): 10 s on 16 vCPUs (Intel Xeon).", "r²SCAN+rVV10 single point with band energies (8 atoms, 36 k-points, bands at 96 k-points): 5 s on 16 vCPUs (Intel Xeon).", "r²SCAN+rVV10 single point with band energies (8 atoms, 36 k-points, bands at 22 k-points): 8 s on 4 vCPUs (Intel Xeon).", "r²SCAN+rVV10+SOC single point with band energies, 2 runs (8 atoms, 24 k-points): 7 s (bands at 12 k-points) and 10 s (with a search for the band edges over many further k-points) on 16 vCPUs (Intel Xeon).", "Together these used 12 vCPU-minutes."]}}